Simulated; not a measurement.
{"formula": "MnCo6P4", "space_group": "P-6m2", "property": "relaxed structure and formation energy", "method": {"name": "r²SCAN", "program": "dft", "known_error": "On magnetic metals in our tests, it missed measured formation enthalpies by 0.08 eV per atom and volumes by 2% on average. Its competing phases and elements may have used any of our builds. Put on one zero, their energies agreed within 0.13 meV per atom in nine of ten, but about one magnetic run in fifty ended in another state."}, "notes": ["A learned potential took the relaxation's first steps, and DFT finished it. No distortion of lower symmetry was looked for, except any that an order of spins or orbitals brings, so the crystal may be unstable against one.", "The hull is built from a list of measured and predicted phases of these elements, in the same method. Most of those were relaxed by a learned potential and then loosely by DFT, which in a few left the potential's cell as it was.", "In our tests the cohesive energies of 22 transition metals missed by 0.4 eV per atom on average, and a compound carries its elements' errors in proportion.", "The states at the Fermi level are averaged over about 0.1 eV.", "A label such as Co1 counts that element's sites, in the structure's order.", "Our list of phases has no other structure of this formula, so none was compared.", "r²SCAN puts the magnetic metals Cr, Fe and Co too low in energy beside many of their compounds, so one that has been made can seem unstable, most of all where that element is among its competing phases. In our tests, the formation energies of CoSb, Co₂P, Zr₂Co, HfCo₂, FeGe, FeSi and Cr₃Si lay about 0.1 to 0.2 eV per atom above measured ones, but those of Pt's alloys with Cr or Fe (CrPt₃, FePt, FePt₃ and Fe₃Pt) lay about as far below.", "r²SCAN can give a metal moments that are too large, or that the real one lacks, and can choose the wrong order."], "caution": "Some of these results are doubtful; see the notes after them.", "structure": {"cell": {"a": 6.488, "c": 3.321}, "sites": [["Mn", "1a", 0, 0, 0], ["Co", "3j", 0.5358, 0.4642, 0], ["Co", "3k", 0.1979, 0.8021, 0.5], ["P", "1c", "1/3", "2/3", 0], ["P", "3k", 0.8165, 0.1835, 0.5]], "relaxed_in": "r²SCAN", "before_relaxation": {"source": "a calculated one from the Alexandria database", "space_group": "P-6m2", "cell": {"a": 6.535, "c": 3.325}, "sites": [["Mn", "1a", 0, 0, 0], ["Co", "3j", 0.5349, 0.4651, 0], ["Co", "3k", 0.1959, 0.8041, 0.5], ["P", "1c", "1/3", "2/3", 0], ["P", "3k", 0.8149, 0.1851, 0.5]]}}, "values": {"formation_energy_eV_per_atom": -0.508, "energy_above_hull_meV_per_atom": 8, "cohesive_energy_eV_per_atom": 4.61, "band_gap_eV": 0.0, "states_at_fermi_level_per_eV_per_atom": 0.49, "unenhanced_sommerfeld_coefficient_mJ_per_K2_per_mol_of_atoms": 1.15, "density_g_per_cm3": 7.3, "volume_Å3_per_atom": 11.01, "magnetic_order": "antiferromagnetic", "kind_of_order_is_decided_in_this_method": true, "net_moment_μB_per_formula_unit": 0.0, "dimensions_of_bonding": 3, "is_polar": false, "nearest_neighbours_Å": {"Co–P": 2.15, "Mn–P": 2.65}, "neighbours": {"Mn": "6 P at 2.65 Å and 6 Co at 2.78 Å [MnP₆ trigonal prism]", "Co1": "5 P (1 at 2.27 and 4 at 2.30 Å) and 6 Co (2 at 2.55 and 4 at 2.61 Å)", "Co2": "4 P (2 at 2.15 and 2 at 2.25 Å), 6 Co (4 at 2.61 and 2 at 2.64 Å) and 2 Mn at 2.78 Å [CoP₄ tetrahedron, angles 95 to 112°]", "P1": "9 Co (6 at 2.25 and 3 at 2.27 Å)", "P2": "6 Co (2 at 2.15 and 4 at 2.30 Å) and 2 Mn at 2.65 Å"}, "shortest_distances_of_other_pairs_Å": {"Mn–Mn": 3.32}, "lowest_mixture_of_other_formulas": [{"formula": "Co2P", "space_group": "Fm-3m", "share_of_atoms": 0.545, "formation_energy_eV_per_atom": -0.455, "structure_is_by_analogy": true}, {"formula": "MnCoP", "space_group": "Pnma", "share_of_atoms": 0.273, "formation_energy_eV_per_atom": -0.642, "structure_is_from": "the Materials Project"}, {"formula": "CoP", "space_group": "Pnma", "share_of_atoms": 0.182, "formation_energy_eV_per_atom": -0.505, "structure_is_from": "the Materials Project"}], "energy_above_that_mixture_meV_per_atom": 8}, "notes_on_the_results": {"notes": ["Through its 6 P, Mn shares faces with 2 Mn, edges with 12 Co, and corners with 12 Co. Through its 5 P, Co1 shares edges with 2 Mn and 8 Co, and corners with 4 Mn and 12 Co (Co–P–Co 120 to 133°). Through its 4 P, Co2 shares edges with 2 Mn and 6 Co, and corners with 14 Co (Co–P–Co 95 to 141°).", "The formation energy is relative to antiferromagnetic δ-Mn (lower in r²SCAN than its usual form), ferromagnetic fcc Co (lower in r²SCAN than its usual form) and black P (measured enthalpies usually start from red P or else from white P, which lies higher).", "The Co₂P in the mixture lies 50 meV per atom below a measured form, which is in space group Pnma (COD 9009202).", "The relaxed crystal is itself among the listed phases, one from Alexandria.", "A non-collinear magnetic order, of which none was calculated, is likely to be lower."]}, "run_times": {"relaxation_and_ground_state": ["The learned potential PET-OMat, first guess at the structure, which DFT may not use (11 atoms): 9 s on 4 vCPUs (AMD EPYC).", "r²SCAN single point, 6 runs (11 atoms, spin-polarised): from 15 s (112 k-points) to 91 s (396 k-points, light settings) on 4 vCPUs, summing to 5.3 min.", "r²SCAN single point, 10 runs (spin-polarised): from 15 s (11 atoms, 960 k-points) to 76 s (22 atoms, 512 k-points) on 16 vCPUs (AMD EPYC), summing to 5.0 min.", "r²SCAN relaxation, 2 runs (spin-polarised, 5 steps): 17 s (11 atoms, 396 k-points) and 50 s (22 atoms, 180 k-points) on 16 vCPUs (AMD EPYC).", "r²SCAN single point with band energies (22 atoms, 512 k-points, bands at 152 k-points, spin-polarised): 56 s on 16 vCPUs (AMD EPYC).", "Together these used 2.2 vCPU-hours."]}}